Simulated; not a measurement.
{"formula": "CsCaCdI5", "space_group": "C2/c", "property": "orbital make-up of the electronic states", "method": {"name": "r²SCAN+rVV10, with Löwdin's projections of the states", "program": "our DFT code", "known_error": "In our tests on 61 crystals, our DFT code and VASP agreed within 0.05 eV on a centre and 1 point on a share nine times in ten, but another choice of orbitals often changes a share by 10 to 60% of itself, and typically moves a centre by 0.1 eV, or by 0.3 for an early metal's d and 0.7 for a metal's p."}, "notes": ["Our DFT code projects the states on free atoms' orbitals, made orthogonal by Löwdin's method, and our own script averages over energy, so counts and shares are approximate.", "A shell's centre is the mean energy of the middle 80% of its filled states, over all its element's atoms, and its marks are the means around their 10% and 90% points. Its count includes its share of the bonds, so a formally empty shell has one too.", "In our tests against measurement (in arXiv:1505.05245 and arXiv:2007.11150), r²SCAN put the d states of Zn and Cd 1.6 to 3.2 eV too high.", "Energies are from the valence-band top, and states are counted down to −17 eV. A shell may have gaps between its marks, so its centre is a mean and needn't be a level. Weight in a distant band can pull a mark far out, and the centre too.", "The shares of the highest filled and the lowest empty state are means over any states that are degenerate with them. Those within 0.3 eV can differ, since a flatter band nearby can outweigh that state.", "The empty d shell of Ca is projected on for the shares, and not for the counts.", "The empty d shell of Cs isn't projected on, so the other atoms' shares take in part of that weight.", "The d shell of Ca is wide enough to take in part of the neighbours' states, so its weight in the filled states can be too high.", "These states are calculated without spin–orbit coupling, which would split Cs 5p and I 5p.", "The remaining notes are on the crystal's structure and ground state.", "The gap of a halide in r²SCAN+rVV10 is typically 25 to 35% too narrow, by our tests.", "With spin–orbit coupling a gap in r²SCAN+rVV10 is usually too narrow, so it needn't be nearer the real one than the gap without."], "caution": "Some of these results are doubtful; see the notes after them.", "structure": {"cell": {"a": 10.343, "b": 13.68, "c": 11.137, "beta": 112.15}, "sites": [["Cs", "4e", 0, 0.3551, 0.25], ["Ca", "4a", 0, 0, 0], ["Cd", "4e", 0, 0.6845, 0.25], ["I", "4e", 0, 0.0814, 0.25], ["I", "8f", 0.1212, 0.2089, 0.6062], ["I", "8f", 0.1909, 0.4258, 0.9556]], "relaxed_in": "r²SCAN+rVV10", "starting_structure": "a calculated one from the Alexandria database"}, "values": {"filled_shells": {"Cs 5p": {"electrons_per_atom": 6.0, "centre_eV": -7.05, "lower_mark_eV": -7.1, "upper_mark_eV": -7.0}, "Cd 4d": {"electrons_per_atom": 10.0, "centre_eV": -7.59, "lower_mark_eV": -7.6, "upper_mark_eV": -7.5}, "I 5p": {"electrons_per_atom": 5.7, "centre_eV": -1.06, "lower_mark_eV": -2.4, "upper_mark_eV": -0.3}}, "shares_within_0.3_eV_of_the_valence_band_top_percent": {"I 5p": 97, "Ca 3d": 1, "Cd 4d": 1, "the rest": 1}, "shares_within_0.3_eV_of_the_conduction_band_bottom_percent": {"I 5p": 21, "Ca 3d": 13, "the rest": 65}, "shares_of_the_highest_filled_state_percent": {"I 5p": 98, "Cd 4d": 1, "the rest": 1}, "shares_of_the_lowest_empty_state_percent": {"I 5p": 17, "Ca 3d": 13, "the rest": 69}}, "ground_state": {"method": "r²SCAN+rVV10", "program": "our DFT code", "energy_above_hull_meV_per_atom": 49, "magnetic_order": "none"}, "notes_on_the_results": {"notes": ["The highest energy at which Cs 5p holds most of the states is −7.00 eV, and the next band begins 3.45 eV above that.", "The rest of the states lies in shells that aren't named, such as most elements' outer s, or in no orbital, as between the atoms. At the conduction-band bottom it is so large that the named shells are a poor description. Most metals' empty p shells aren't projected on, so their neighbours' counts and shares take in part of that weight."]}, "run_times": {"this_property": ["Our DFT code, r²SCAN+rVV10 single point with density of states, 2 runs (16 atoms, 48 k-points, 294-point k-mesh for the density of states): 74 to 81 s each on 16 vCPUs (AMD EPYC).", "Of these, the runs added for the analysis of the shells (methods run: r²SCAN+rVV10) used 20 vCPU-minutes.", "Of these, the runs added for the analysis of the band edges (methods run: r²SCAN+rVV10) used 22 vCPU-minutes.", "A calculation may also rest on runs that weren't added for it."]}}